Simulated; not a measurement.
{"formula": "PSe", "space_group": "C2/m", "property": "lattice thermal conductivity", "of": {"temperature_K": 600}, "method": {"name": "the phonons' Boltzmann equation with three-phonon, four-phonon and isotope scattering, and wave-like tunnelling between branches, on forces from r²SCAN+rVV10", "program": "The DFT code, phono3py 4.13 and FourPhonon 1.3, with our own scripts for the force constants", "known_error": "In our test of r²SCAN+rVV10 near 300 K on 14 crystals of layers or chains, and none of molecules, it was typically a factor of 1.4 from the measured value, and mostly too high."}, "notes": ["The conductivity is a mean over directions, for the perfect lattice as it is at 0 K, whether or not that survives to this temperature.", "The force constants were fitted to the forces in 192 randomly displaced supercells, with Born charges found by perturbation theory with r²SCAN.", "Across weak bonds the value is the least sure: in three layered crystals, other random supercells moved it by 11 to 24%, and the ratio of the best direction to the worst by up to 37%.", "The strongest bonds set the cubic forces' share, which says little of a loosely held atom.", "The carriers' medians are weighted by the heat that each mode carries, and that of the free path needn't be the product of the other two. These medians follow whichever modes still carry the heat, so more scattering can raise them.", "The carriers' speed along a direction is only its part that way, and the figures that name no direction are of the mean.", "Branches are counted from the lowest at each wavevector.", "The phonons' mesh has 3,822 wavevectors, and a listed mode's share of the heat is that of all its equivalent wavevectors together. The modes nearest Γ also stand for the longer waves that the mesh misses, so their shares, and those of the lowest frequencies, depend on the mesh. The four-phonon rates are sampled at random, so the lifetime and share of a mode that is scattered mostly that way can be far off.", "Tunnelling between branches is in the conductivity, and is left out of the shares of the heat and of the medians.", "Wavevectors q are in the reciprocal axes of the conventional cell."], "caution": "Some of these results are doubtful; see the notes after them.", "structure": {"cell": {"a": 10.978, "b": 3.355, "c": 5.459, "beta": 94.65}, "sites": [["P", "4i", 0.0089, 0, 0.2049], ["Se", "4i", 0.3463, 0, 0.7641]], "relaxed_in": "r²SCAN+rVV10", "starting_structure": "a calculated one from the Alexandria database"}, "values": {"conductivity_W_per_m_K": 2.2, "conductivity_by_axis_W_per_m_K": {"a": 0.41, "b": 5.6, "c": 0.47}, "principal_conductivities_W_per_m_K": [0.35, 0.55, 5.6], "isotopically_pure_conductivity_W_per_m_K": 2.2, "conductivity_in_100_nm_grains_W_per_m_K": 1.9, "conductivity_by_axis_within_one_100_nm_grain_W_per_m_K": {"a": 0.34, "b": 5.0, "c": 0.42}, "frequency_below_which_heat_is_carried_in_100_nm_grains_cm-1": {"50%": 77, "90%": 150}, "percent_of_heat_by_the_lowest_three_branches_in_100_nm_grains": 46, "lattice_thermal_diffusivity_mm2_per_s": 1.3, "isochoric_heat_capacity_MJ_per_m3_K": 1.61, "heat_carriers": {"median_free_path_nm": 9.0, "median_speed_km_per_s": 2.3, "median_lifetime_ps": 3.3, "percent_of_heat_capacity_that_carries_half_the_heat": 4.7}, "heat_carriers_along_the_best_direction": {"median_speed_km_per_s": 2.4, "median_lifetime_ps": 3.1, "percent_of_heat_capacity_that_carries_half_the_heat": 3.9}, "heat_carriers_along_the_worst_direction": {"median_speed_km_per_s": 0.88, "median_lifetime_ps": 7.2, "percent_of_heat_capacity_that_carries_half_the_heat": 0.62}, "frequency_below_which_heat_is_carried_cm-1": {"50%": 69, "90%": 149}, "percent_of_heat_by_frequency_cm-1": {"0 to 50": 34, "50 to 100": 31, "100 to 150": 26, "150 to 200": 4, "200 to 250": 0, "250 to 300": 0, "300 to 350": 1, "over 350": 4}, "percent_of_heat_by_branch": {"1": 11, "2": 14, "3": 24, "4": 18, "5": 4, "6": 10, "7 to 12": 19}, "modes_that_carry_the_most_heat": [{"branch": 3, "at": "q = (0, 1/21, 0)", "equivalent_wavevectors": 2, "frequency_cm-1": 29, "speed_km_per_s": 5.9, "lifetime_ps": 24, "percent_of_heat": 1.8}, {"branch": 3, "at": "q = (1/7, 1/21, 0)", "equivalent_wavevectors": 4, "frequency_cm-1": 31, "speed_km_per_s": 5.6, "lifetime_ps": 11, "percent_of_heat": 1.2}, {"branch": 3, "at": "q = (1/7, 1/21, −1/13)", "equivalent_wavevectors": 4, "frequency_cm-1": 31, "speed_km_per_s": 5.5, "lifetime_ps": 11, "percent_of_heat": 1.1}, {"branch": 3, "at": "q = (0, 1/21, 1/13)", "equivalent_wavevectors": 4, "frequency_cm-1": 31, "speed_km_per_s": 5.5, "lifetime_ps": 8.5, "percent_of_heat": 1.0}, {"branch": 3, "at": "q = (2/7, 1/21, −1/13)", "equivalent_wavevectors": 4, "frequency_cm-1": 34, "speed_km_per_s": 4.9, "lifetime_ps": 7.4, "percent_of_heat": 0.5}, {"branch": 2, "at": "q = (1/7, 1/21, 0)", "equivalent_wavevectors": 4, "frequency_cm-1": 14, "speed_km_per_s": 2.3, "lifetime_ps": 25, "percent_of_heat": 0.5}, {"branch": 3, "at": "q = (1/7, 0, 0)", "equivalent_wavevectors": 2, "frequency_cm-1": 11, "speed_km_per_s": 2.5, "lifetime_ps": 33, "percent_of_heat": 0.4}, {"branch": 3, "at": "q = (1/7, 1/21, 1/13)", "equivalent_wavevectors": 4, "frequency_cm-1": 34, "speed_km_per_s": 5.1, "lifetime_ps": 4.8, "percent_of_heat": 0.4}], "heat_capacity_weighted_anharmonic_linewidth_percent_of_frequency": 4.7, "that_linewidth_without_four_phonon_scattering_percent": 1.8, "cubic_forces_at_classical_thermal_displacements_percent_of_harmonic": 22, "four_phonon_percent_of_heat_carrying_phonons_scattering": 37, "tunnelling_percent_of_conductivity": 4}, "ground_state": {"method": "r²SCAN+rVV10", "program": "dft", "energy_above_hull_meV_per_atom": 54, "magnetic_order": "none"}, "notes_on_the_results": {"notes": ["The direction of the lowest principal value lies 34° from a.", "The conductivity would be 107% higher without four-phonon scattering, and 7% lower in the relaxation-time approximation. The rise without four-phonon scattering is more than those collisions' share suggests, partly since it rests on modes with little other scattering, which are sampled coarsely.", "Our own correction for the longest sound waves, which phono3py's mesh samples poorly, gives 4% of the conductivity.", "The grains' walls are taken to scatter every phonon. The conductivity in grains includes 0.10 W/(m K) of tunnelling, which was calculated again with the walls' scattering added to the modes' widths. The values by axis within one grain include tunnelling.", "Tunnelling isn't calculated again for the mean values without four-phonon scattering and with one isotope of each element, but is held at 0.10 W/(m K).", "By the fitted force constants, the lowest optical mode at Γ is 56 cm⁻¹, with 90% of its kinetic energy on Se; and the lowest mode of the waves that double the cell, at q = (1, 0, 1/2), is 31 cm⁻¹, with 79% of its kinetic energy on Se and 21% on P. Under 40 cm⁻¹ the fit can be off by tens of cm⁻¹, and can hide a weak instability. A mode can be low because its atoms are heavy, so these shares needn't show which atom is held most loosely.", "At 600 K its phonons are strongly damped. Heat then also shifts their frequencies, which is left out, and can change the value by a third or more.", "A separate calculation of its harmonic spectrum, by frozen waves, found no imaginary mode at its own wavevectors.", "The remaining notes are on the crystal's structure and ground state.", "The crystal lies 54 meV per atom above another structure of this formula, one from the Materials Project in space group P2_1/c.", "At its size, the gap in r²SCAN+rVV10 is typically 20 to 40% too narrow, by our tests, and can be under half the real one."]}, "run_times": {"this_property": ["Drawing of randomly displaced supercells: 1 s on 4 vCPUs (AMD EPYC).", "r²SCAN+rVV10 single point, 70 runs: from 5 s (32 atoms, 10 k-points) to 26 s (32 atoms, 3×3×3 k-mesh) on 16 vCPUs, summing to 14 min.", "r²SCAN+rVV10 single point, 126 runs: from 6 s (16 atoms, 12 k-points) to 37 s (28 atoms, 9 k-points) on 4 vCPUs, summing to 41 min.", "r²SCAN DFPT permittivity and Born charges with their ground state (4 atoms, 216 k-points, further k-points of its own for the field's response): 20 s on 16 vCPUs (Intel Xeon).", "phono3py and FourPhonon, phonon Boltzmann transport with three-phonon scattering and randomly sampled four-phonon processes, after a fit of force constants to given forces (4 atoms, 3,822 three-phonon q-points): 7.8 min on 16 vCPUs (AMD EPYC).", "Together these used 8.6 vCPU-hours."]}}